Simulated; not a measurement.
{"formula": "SrBiIn2O6", "space_group": "R3", "property": "Bader charges", "method": {"name": "r²SCAN, with Bader's analysis of the density", "program": "our DFT code", "known_error": "In our tests on over 100 crystals, our DFT code's and VASP's mean charges of an element differed by 0.01 e in the median, and by about 0.3 e at most, in perchlorates, where our DFT code's match a calculation with all the electrons."}, "notes": ["A Bader charge is not an oxidation state: in a salt it's usually smaller, and in an alloy it also counts how the atoms share the space.", "Our own script averages the atoms' charges, and gives any maximum of the density on a bond between two like atoms of a non-metal or metalloid to those atoms.", "The values leave out spin–orbit coupling.", "The remaining notes are on the crystal's structure and ground state.", "The gap of an oxide of Zn, Cd, In or tetravalent Sn in r²SCAN is often half the real one.", "r²SCAN can choose the wrong magnetic order, or give one to a crystal that really has none."], "caution": "The crystal's structure or ground state is in some doubt; see the notes after the results.", "structure": {"cell": {"a": 5.788, "c": 14.761}, "sites": [["Sr", "3a", 0, 0, 0], ["Bi", "3a", 0, 0, 0.4784], ["In", "3a", 0, 0, 0.2648], ["In", "3a", 0, 0, 0.7698], ["O", "9b", 0.014, 0.382, 0.5294], ["O", "9b", 0.0331, 0.605, 0.0382]], "relaxed_in": "r²SCAN", "starting_structure": "a calculated one from the Alexandria database"}, "values": {"mean_charges_e": {"Sr": 1.63, "Bi": 2.12, "In": 1.94, "O": -1.27}, "mean_basin_volumes_Å3": {"Sr": 16.8, "Bi": 16.9, "In": 12.0, "O": 14.2}}, "ground_state": {"method": "r²SCAN", "program": "our DFT code", "energy_above_hull_meV_per_atom": 75, "magnetic_order": "antiferromagnetic"}, "notes_on_the_results": {"notes": ["The remaining notes are on the crystal's structure and ground state.", "By the formula's charges, its Bi has a partly filled s shell, so in the real crystal those ions may split into two valences, and have no moments. In our tests the lowest forms of BaBiO₃, SrBiO₃ and BiO₂ had two Bi sites and no moments."]}, "run_times": {"this_property": ["Our DFT code, r²SCAN single point with Bader charges (20 atoms, 392 k-points, spin-polarised): 3.1 min on 16 vCPUs (AMD EPYC)."]}}